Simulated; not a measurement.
{"formula": "La2Ni3AuSi4", "space_group": "P-4m2", "property": "optical response and colour of a metal", "method": {"name": "r²SCAN", "program": "dft", "known_error": "In our tests on 21 metals, its reflectance near 633 nm missed the measured one by 4 percentage points in the median, but by 19 to 28 in copper, TiN and AuAl₂, and in an earlier test by 38 in VN."}, "notes": ["The spectrum is that of independent particles, without local fields or spin–orbit coupling. The free electrons' damping isn't calculated, but taken as 0.1 eV. The transitions between bands are smeared by 0.1 eV, and their lifetimes, which would smooth peaks and dips, are left out.", "A reflectance is a flat surface's at normal incidence, and the colour is that of its mirror reflection in daylight. They and ε are means over polarisations. The film is free-standing and has that mean ε, and the sunlight is AM1.5G. The sphere is far smaller than the wavelength, and a value for a range is a mean over photon energy.", "r²SCAN misplaces the f levels of La, so the transitions from or to them are unreliable.", "The lowest plasmon is taken as the first energy at which ε₁ rises through zero with an ε₂ under 2, or under 5 if that zero is sharp. The strongest peak of energy loss can lie far higher. Over 8 eV ε₁ often grazes zero, so the plasmon can be many eV wide, and another zero could have counted. Its energy hasn't been tested against measurement."], "structure": {"cell": {"a": 4.141, "c": 9.829}, "sites": [["La", "2g", 0, 0.5, 0.2592], ["Ni", "1a", 0, 0, 0], ["Ni", "2g", 0, 0.5, 0.615], ["Au", "1b", 0.5, 0.5, 0], ["Si", "1c", 0.5, 0.5, 0.5], ["Si", "1d", 0, 0, 0.5], ["Si", "2g", 0, 0.5, 0.8584]], "relaxed_in": "r²SCAN", "starting_structure": "a guess, made by putting other elements into a known structure and scaling its cell"}, "values": {"unscreened_plasma_energy_of_free_electrons_eV": 4.47, "least_unscreened_plasma_energy_over_polarisations_eV": 3.37, "polarisation_of_plasmon_and_onset": "across c", "lowest_plasmon_eV": 15.42, "interband_onset_eV": null, "reflectance_percent": {"450 nm": 44, "550 nm": 45, "633 nm": 46, "650 nm": 47}, "permittivity_at_633_nm": {"ε1": 1.4, "ε2": 14}, "interband_ε2": {"0.5 eV": 41, "0.75 eV": 29, "1 eV": 26, "1.25 eV": 23, "1.5 eV": 15, "2 eV": 13, "3 eV": 11, "5 eV": 10}, "colour_CIELAB": {"L*": 73, "a*": -1, "b*": 1, "C*": 1}, "sunlight_absorbed_by_an_opaque_piece_percent": 46, "daylight_through_a_10_nm_film_percent": 31, "width_of_hyperbolic_range_eV": 0.0, "absorption_of_a_small_sphere_in_water_um2_per_um3": {"400 to 700 nm": 17, "700 to 1350 nm": 7.5}, "mean_interband_ε2_from_800_to_2500_nm": 26}, "ground_state": {"method": "r²SCAN", "program": "dft", "energy_above_hull_meV_per_atom": 24, "magnetic_order": "none"}, "notes_on_the_results": {"notes": ["The free electrons' plasma energy is 4.47 eV (4.9 across c and 3.4 along c). The plasmon is given for light polarised across c, where the crystal conducts best. That polarisation's ε₁ first rises through zero at 1.57 eV, but with an ε₂ of 14 that is too damped to count as a plasmon. The lowest zero that is sharp, or has little loss, is the plasmon at 15.42 eV.", "Up to 8 eV, the mean ε₂ of the transitions between bands has a local peak of 11 at 4.8 eV. For light polarised across c, the ε₂ of the transitions between bands is already over 1 at 0.3 eV, the lowest energy that is looked at, so no onset is given. A clear window, in which it stays under 1 just above the plasmon, is looked for only where the plasmon lies under 5 eV.", "At 633 nm, depending on the polarisation, it reflects 47% across c and 43% along c, a contrast of 4 points.", "The absorption of a small sphere of it in water has no strong, clear peak between 0.5 and 5 eV, but rises to 45 μm² per μm³ by 5 eV. The sphere's plasmon needs ε₁ near −3.5 and a small ε₂.", "From 5.74 eV to 6.32 eV, ε₁ is negative for one polarisation and positive for another, and that is the widest of several such stretches. But to count as hyperbolic it has to be larger in size than ε₂ in both, and no such range is 0.05 eV wide. Within that stretch it comes nearest at 6.04 eV, where ε is −1.4 + 7.7i across c and 1.0 + 7.6i along c."]}, "run_times": {"this_property": ["r²SCAN single point with independent-particle optics (10 atoms, 384 k-points, 192-point k-mesh for the optics, 148 bands, k·p interpolation between the k-points): 87 s on 4 vCPUs (AMD EPYC)."]}}